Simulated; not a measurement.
{"formula": "Hf4Se5S", "space_group": "C2/m", "property": "optical response and colour of a metal", "method": {"name": "r²SCAN", "program": "dft", "known_error": "In our tests on 21 metals, its reflectance near 633 nm missed the measured one by 4 percentage points in the median, but by 19 to 28 in copper, TiN and AuAl₂, and in an earlier test by 38 in VN."}, "notes": ["The spectrum is that of independent particles, without local fields or spin–orbit coupling. The free electrons' damping isn't calculated, but taken as 0.1 eV. The transitions between bands are smeared by 0.1 eV, and their lifetimes, which would smooth peaks and dips, are left out.", "A reflectance is a flat surface's at normal incidence, and the colour is that of its mirror reflection in daylight. They and ε are means over polarisations. The film is free-standing and has that mean ε, and the sunlight is AM1.5G. The sphere is far smaller than the wavelength, and a value for a range is a mean over photon energy.", "The lowest plasmon is taken as the first energy at which ε₁ rises through zero with an ε₂ under 2, or under 5 if that zero is sharp. The strongest peak of energy loss can lie far higher."], "values": {"unscreened_plasma_energy_of_free_electrons_eV": 2.82, "least_unscreened_plasma_energy_over_polarisations_eV": 0.99, "polarisation_of_plasmon_and_onset": "in the direction in which the crystal conducts best", "lowest_plasmon_eV": 1.12, "interband_onset_eV": null, "width_of_clear_window_above_plasmon_eV": 0.04, "reflectance_percent": {"450 nm": 45, "550 nm": 47, "633 nm": 51, "650 nm": 51}, "permittivity_at_633_nm": {"ε1": 8.8, "ε2": 20}, "interband_ε2": {"0.5 eV": 7.5, "0.75 eV": 1.2, "1 eV": 0.59, "1.25 eV": 2.5, "1.5 eV": 12, "2 eV": 20, "3 eV": 8.7, "5 eV": 8.0}, "colour_CIELAB": {"L*": 75, "a*": 2, "b*": 3, "C*": 4}, "sunlight_absorbed_by_an_opaque_piece_percent": 55, "daylight_through_a_10_nm_film_percent": 27, "width_of_hyperbolic_range_eV": 0.75, "absorption_of_a_small_sphere_in_water_um2_per_um3": {"400 to 700 nm": 17, "700 to 1350 nm": 4.3}, "mean_interband_ε2_from_800_to_2500_nm": 3.5}, "structure": {"cell": {"a": 16.359, "b": 3.729, "c": 7.441, "beta": 102.5}, "sites": [["Hf", "4i", 0.1554, 0, 0.5795], ["Hf", "4i", 0.5002, 0, 0.7276], ["Se", "2a", 0, 0, 0], ["Se", "4i", 0.329, 0, 0.6751], ["Se", "4i", 0.3345, 0, 0.1651], ["S", "2c", 0, 0, 0.5]], "relaxed_in": "r²SCAN", "starting_structure": "a calculated one from the Alexandria database"}, "ground_state": {"method": "r²SCAN", "program": "dft", "energy_above_hull_meV_per_atom": 81, "magnetic_order": "none"}, "notes_on_the_results": {"notes": ["The free electrons' plasma energy is 2.82 eV (4.2 along b, 2.4 at 3° from a and 1.0 nearly perpendicular to the ab plane). The plasmon is given for light polarised in the direction in which the crystal conducts best. With the transitions between bands, the lowest plasmon lies at 1.12 eV, where that polarisation's ε₁ rises through zero and ε₂, with the free electrons' part, is 2.1. With such a loss a zero counts only if its width is under a fifth of its energy, and this one's width is 0.11 eV, which depends on the assumed damping.", "Up to 8 eV, the mean ε₂ of the transitions between bands has local peaks of 21 at 1.9 eV and 8.4 at 5.9 eV. For light polarised in the direction in which the crystal conducts best, the ε₂ of the transitions between bands is already over 1 at 0.3 eV, the lowest energy that is looked at, so no onset is given. But it falls under 1 higher up. Counting only energies below 5 eV, it stays there longest from 0.83 eV, and that stretch ends at 1.16 eV. It stays under 1 from the plasmon up to 1.16 eV, which is a clear window of 0.04 eV, less than the transitions are smeared by.", "At 633 nm, by axis, ε is −3.2 + 23i along a, 10 + 16i along b and 19 + 23i perpendicular to the ab plane. Depending on the polarisation, the reflectance runs from 44 to 58%, a contrast of 14 points.", "Between 0.5 and 5 eV, a small sphere of it in water absorbs with its most prominent peak at 1.04 eV, where its cross-section for each volume is 16 μm² per μm³ and ε is −3.2 + 2.2i for the polarisation that absorbs most. By 5 eV that cross-section has risen further, to 34. The sphere's plasmon needs ε₁ near −3.5 and a small ε₂.", "From 0.31 eV to 1.06 eV the crystal is hyperbolic: ε₁ is negative for one polarisation and positive for another, and in both larger in size than ε₂. The loss matters least at 0.80 eV, where ε is −18 + 4.5i along b and 14 + 0.57i perpendicular to the ab plane. Its lower end is set by the positive ε₁, and just beyond it ε is 8.3 + 8.6i nearly perpendicular to the ab plane. Its upper end is set by the negative ε₁, and just beyond it ε is −2.0 + 2.2i along b."]}, "run_times": {"this_property": ["r²SCAN single point with independent-particle optics (10 atoms, 288 k-points, 144-point k-mesh for the optics, 179 bands, k·p interpolation between the k-points): 44 s on 16 vCPUs (Intel Xeon)."]}}